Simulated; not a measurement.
{"formula": "CaSnI", "space_group": "R-3m", "property": "spin–orbit splittings at the band edges", "method": {"name": "r²SCAN with spin–orbit coupling", "program": "dft", "known_error": "In our tests on 11 semiconductors with no atom heavier than tellurium, r²SCAN's split-off energies were typically 5% under the measured ones (in Carrier and Wei, arXiv:cond-mat/0403409), while its gaps are usually too narrow, and its spin splittings have had only one test against measurement (Sakano et al., arXiv:1205.3005)."}, "notes": ["The bands, and so the gap, were made self-consistent with spin–orbit coupling, with no atom moved.", "The crystal has an inversion, which with time reversal keeps every level twofold, so no band's spins are split.", "Coordinates of k are in the reciprocal axes of the conventional cell."], "caution": "The crystal's structure or ground state is in some doubt; see the notes after the results.", "structure": {"cell": {"a": 4.453, "c": 36.762}, "sites": [["Ca", "6c", 0, 0, 0.0717], ["Sn", "6c", 0, 0, 0.3509], ["I", "6c", 0, 0, 0.2136]], "relaxed_in": "r²SCAN+rVV10", "starting_structure": "a calculated one from the Alexandria database"}, "values": {"r²SCAN_gap_without_the_coupling_eV": 0.78, "r²SCAN_gap_with_the_coupling_eV": 0.71, "valence_top_at": "zone-boundary point k = (0, 0, 1.5)", "conduction_bottom_at": "near k = (0.49, 0, 1.44)", "valence_spin_splitting_meV": 0, "valence_spin_splitting_coefficient_α_eV_Å": 0, "conduction_spin_splitting_meV": 0, "conduction_spin_splitting_coefficient_α_eV_Å": 0}, "ground_state": {"method": "r²SCAN+rVV10", "program": "dft", "energy_above_hull_meV_per_atom": 41, "magnetic_order": "none"}, "notes_on_the_results": {"notes": ["Without the coupling, the valence edge at the zone-boundary point k = (0, 0, 1.5) has three levels within 588 meV. With it, the second pair of levels there lies 466 meV lower than the first, and the third 950 meV lower. The closest fit to one threefold level has a split-off energy of 585 meV. That doesn't count as a value, since levels so far apart may be unrelated, and fit by chance.", "Without the coupling, the conduction edge isn't a threefold level that lies clear of the other bands, so it gets no split-off energy.", "The remaining notes are on the crystal's structure and ground state.", "At its size, the gap in r²SCAN+rVV10 is typically 20 to 40% too narrow, by our tests, and can be under half the real one."]}, "run_times": {"this_property": ["r²SCAN single point, 2 runs (6 atoms): 5 s (50 k-points) and 8 s (196 k-points) on 4 vCPUs (Intel Xeon).", "r²SCAN single point with band energies, 2 runs (6 atoms, 98 k-points): 8 s (bands at 27 k-points) and 25 s (bands at 89 k-points) on 4 vCPUs (Intel Xeon).", "r²SCAN+SOC single point with band energies (6 atoms, 100 k-points, with a search for the band edges over many further k-points): 8 s on 16 vCPUs (Intel Xeon).", "Together these used 5.2 vCPU-minutes."]}}